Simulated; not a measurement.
{"formula": "RbYb(SO4)2", "space_group": "P2/c", "property": "magnetic ground state among collinear orders", "method": {"name": "r²SCAN", "program": "dft", "known_error": "On compounds of Ce, Yb and the actinides in our tests, it told rightly whether a magnet has a net moment or is an antiferromagnet in 29 of 41, and gave moments to 30 of 43 that have no magnetic order. Its competing phases and elements may have used any of our builds. Put on one zero, their energies agreed within 0.13 meV per atom in nine of ten, but about one magnetic run in fifty ended in another state."}, "notes": ["The moments are spins alone, and a site's is that within a sphere whose radius is about 0.4 of its atom's shortest bond.", "The values with spin–orbit coupling rest on a further run, with no atom moved and the spins started along c. All the others leave it out.", "r²SCAN binds trivalent Yb too weakly, by about 0.6 eV for each Yb atom beyond its usual error, and divalent YbCl₂ by 0.4, in our tests against measurement. It also puts Yb's filled 4f levels too high, which narrows the gap of a compound of divalent Yb or closes it.", "Beside the open 4f shell of trivalent Ce, Eu or Yb, the gap in r²SCAN usually opens at the 4f levels, and was 4 to 8 times too narrow in our tests on five oxides."], "caution": "Some of these results are doubtful; see the notes after them.", "structure": {"cell": {"a": 8.791, "b": 5.093, "c": 7.64, "beta": 95.54}, "sites": [["Rb", "2e", 0, 0.187, 0.25], ["Yb", "2f", 0.5, 0.1009, 0.25], ["S", "4g", 0.2855, 0.3229, 0.8431], ["O", "4g", 0.1433, 0.3143, 0.9236], ["O", "4g", 0.2815, 0.1524, 0.6846], ["O", "4g", 0.3239, 0.4043, 0.2982], ["O", "4g", 0.4185, 0.2091, 0.9593]], "relaxed_in": "r²SCAN", "starting_structure": "a guess, made by putting other elements into another crystal's structure, and relaxing or resizing it with learned potentials"}, "values": {"magnetic_order": "ferromagnetic", "kind_of_order_is_decided_in_this_method": false, "net_moment_μB_per_formula_unit": 1.0, "magnetisation_T": 0.068, "site_moments_μB": {"Yb": 0.92}, "with_spin_orbit": {"sizes_of_spin_moments_μB": {"Yb": 0.85}, "net_spin_moment_μB_per_formula_unit": 0.92}, "without_it_on_the_same_k_points": {"sizes_of_spin_moments_μB": {"Yb": 0.92}, "net_spin_moment_μB_per_formula_unit": 1.0}, "list_of_orders": [{"order": "parallel spins", "energy_meV_per_magnetic_atom": 0}, {"order": "spins opposed in none of the Yb–Yb pairs at 3.96 Å, none at 5.09 Å and all at 8.79 Å", "energy_meV_per_magnetic_atom": 0.0}, {"order": "spins opposed in none of the Yb–Yb pairs at 3.96 Å, all at 5.09 Å and none at 8.79 Å", "energy_meV_per_magnetic_atom": 0.0}, {"order": "spins opposed in none of the Yb–Yb pairs at 3.96 Å, all at 5.09 Å and all at 8.79 Å", "energy_meV_per_magnetic_atom": 0.0}, {"order": "spins opposed in all of the Yb–Yb pairs at 3.96 Å, all at 5.09 Å and none at 8.79 Å", "energy_meV_per_magnetic_atom": 0.3}]}, "ground_state": {"method": "r²SCAN", "program": "dft", "energy_above_hull_meV_per_atom": 0}, "notes_on_the_results": {"notes": ["By their coarse meshes of k-points, the list's energies can be several meV off.", "The lowest orders that were compared lie within 1 meV per magnetic atom of each other, so in this method the crystal would order only below about 10 K, if at all, unless other pairs of spins couple more strongly.", "The magnetic order is undecided, since the lowest states are too close to rank with confidence. One of them has opposed spins and no net moment, and the values are for another.", "This is the lowest state found from 13 collinear starts. The list's distances and energies, per Yb, are from rougher runs with fewer k-points, on the structure relaxed from parallel spins. With the full k-points, and relaxed only where that promised a gain, the best other state lies within 0.1 meV per Yb of it. In the rougher runs, an opposed order at 0.0 meV per Yb has a gap in r²SCAN that is 0.05 eV wider than parallel spins'. The list leaves out further states, from +0.2 up."]}}